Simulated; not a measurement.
{"guest": "Al", "face": "IrAl(110)", "about": "Al in place of Ir, from the face inwards. That bears on whether it gathers at the face of a growing film of IrAl, or is buried in it. The face was cut from the crystal with a = 3.01 Å, with Al and Ir outermost.", "method": "Plane-wave PAW DFT in VASP 6.6.1, with its usual datasets at 450 eV. rev-vdW-DF2 made the structures, from the proposals of the learned potential PET-MAD. RPBE, BEEF-vdW and r²SCAN+rVV10 are single points on those, with all lengths scaled to each one's own lattice. The face is an ideal one, in a small cell with no other defect, and energies are electronic unless they say otherwise. The slab is Al24Ir24, 10.8 Å thick with its lowest 16 atoms held, in a cell of 0.51 nm² by 24.1 Å. Its k-mesh is 3×3 for structures and 5×5 for energies, which are extrapolated from a Gaussian smearing of 0.2 eV, and have a dipole correction. The slab's runs have no spin, and each state was tested for a magnet from one start in rev-vdW-DF2. Against rev-vdW-DF2's, lengths are +0.8% in RPBE, +0.5% in BEEF-vdW, -0.5% in r²SCAN+rVV10. The guest is counted from solid Al, and the atom that it replaces from solid Ir, which needn't be in equilibrium with this compound.", "search": "One Ir atom was replaced in each of 3 of its planes. At each site, PET-MAD relaxed 32 starts up to 1.5 Å off the site, and DFT the lowest one or two that stayed within 2.4 Å of it and left the other atoms on theirs. Any structure in which whole planes of the film had slid was set aside, even if lower, since these values are for the unfaulted film. The guest may be lower between the atoms, on top of the face, or where a neighbour has filled the site, none of which is sought here, and nor is any barrier.", "known_errors": ["Our check against measurements, mostly quoted ones, had only lone atoms in pure metals, with no halogen and only two on a lattice site. It added the interstitials' zero-point energies. For the deepest H's energy against the enthalpy of solution in the bulk, in 14 cases (H), rev-vdW-DF2 was off by a mean 0.11 eV (24% of their mean size), and by 21% in the changes between them, which met our mark. The first figure is 42% in RPBE, 52% in BEEF-vdW and 23% in r²SCAN+rVV10. For the face's state against the deepest, beside the enthalpy of segregation, in 15 cases (C, S, Si and H), rev-vdW-DF2 was off by a mean 0.29 eV (23% of their mean size), and by 56% in the changes between them, which missed our mark. The first figure is 25% in RPBE, 25% in BEEF-vdW and 30% in r²SCAN+rVV10. Those on a lattice site were off by 0.70 eV (50%) and 0.75 eV (79%), against measurements that we had marked beforehand as weak.", "In random samples, the differences between a case's states and tops moved by a mean 0.01 eV (1% of their mean size) and at most 0.10 eV, in 174 cases, with two more k-points each way in rev-vdW-DF2. Lone atoms' formation energies then moved by a mean 0.01 eV (1% of their mean size) and at most 0.14 eV, in 171 cases. The Bader charges' grid wasn't tested.", "Our DFT code, a second code with its own datasets, differed on the energies between states and tops by a mean 0.02 eV (1% of their mean size) and at most 0.14 eV, in 122 cases, and in r²SCAN+rVV10 by a mean 0.02 eV (1% of their mean size) and at most 0.15 eV, in 122 cases. It didn't repeat the formation energies.", "On lattice sites, a larger slab moved those differences in rev-vdW-DF2 by a mean 0.11 eV (13% of their mean size) and at most 0.53 eV, in 18 cases, and the formation energies by a mean 0.09 eV (5% of their mean size) and at most 0.59 eV, in 20 cases.", "Between the atoms, a larger slab moved those differences in rev-vdW-DF2 by a mean 0.08 eV (4% of their mean size) and at most 0.37 eV, in 9 cases, and the formation energies by a mean 0.05 eV (4% of their mean size) and at most 0.20 eV, in 9 cases.", "With three times the starts, on the same potential, 1 of 119 states and 1 of 15 tops were new or over 0.05 eV lower."], "sites": [{"site_under_the_outermost_atoms_Å": 0.3, "the_guest_lies": "in the site", "formation_energy_eV": {"rev-vdW-DF2": 0.16, "RPBE": 0.3, "BEEF-vdW": 0.39, "r²SCAN+rVV10": 0.29, "range": "0.23 eV, 81% of their mean size", "signs": "agree"}, "energy_over_that_at_4.4_Å_eV": {"rev-vdW-DF2": -1.69, "RPBE": -1.5, "BEEF-vdW": -1.51, "r²SCAN+rVV10": -1.68, "range": "0.19 eV, 12% of their mean size", "signs": "agree"}, "in_rev-vdW-DF2": {"move_off_the_site_Å": 0.3, "height_over_the_clean_face's_outermost_atoms_Å": 0.05, "nearest_neighbours_Å": {"Ir": [2.56, 2.56], "Al": [2.83, 2.83, 2.89, 2.89, 2.89, 2.89]}, "bader_charge_e": 1.36, "largest_move_of_a_film_atom_Å": 0.46, "it_and_its_neighbours_Å": "Al 0.00 0.00 0.05; Ir -2.08 1.47 -0.21; Ir 2.08 -1.47 -0.21; Al 1.21 -0.85 -2.36; Al -1.21 0.86 -2.36; Al -2.71 -1.00 0.04; Al -0.04 -2.89 0.04; Al 2.71 1.00 0.04; Al 0.04 2.89 0.04"}}, {"site_under_the_outermost_atoms_Å": 2.3, "the_guest_lies": "in the site", "formation_energy_eV": {"rev-vdW-DF2": 1.09, "RPBE": 1.11, "BEEF-vdW": 1.21, "r²SCAN+rVV10": 1.22, "range": "0.13 eV, 11% of their mean size", "signs": "agree"}, "energy_over_that_at_4.4_Å_eV": {"rev-vdW-DF2": -0.76, "RPBE": -0.69, "BEEF-vdW": -0.69, "r²SCAN+rVV10": -0.76, "range": "0.07 eV, 10% of their mean size", "signs": "agree"}, "in_rev-vdW-DF2": {"move_off_the_site_Å": 0.38, "height_over_the_clean_face's_outermost_atoms_Å": -1.96, "nearest_neighbours_Å": {"Ir": [2.62, 2.63, 2.94, 2.94], "Al": [2.7, 2.7, 2.7, 2.7, 2.76, 2.76, 2.84, 2.84]}, "bader_charge_e": 1.47, "largest_move_of_a_film_atom_Å": 0.3, "it_and_its_neighbours_Å": "Al 0.00 0.00 -1.96; Ir 1.17 1.65 -0.29; Ir -1.17 -1.65 -0.29; Al -2.53 -0.90 -2.26; Al -0.01 -2.68 -2.26; Al 2.53 0.90 -2.26; Al 0.01 2.68 -2.26; Al 1.32 -0.93 0.28; Al -1.32 0.93 0.28; Al -1.20 0.85 -4.39; Al 1.20 -0.85 -4.39; Ir -2.38 1.68 -2.34; Ir 2.38 -1.68 -2.34"}}, {"site_under_the_outermost_atoms_Å": 4.4, "the_guest_lies": "in the site", "formation_energy_eV": {"rev-vdW-DF2": 1.85, "RPBE": 1.8, "BEEF-vdW": 1.9, "r²SCAN+rVV10": 1.97, "range": "0.17 eV, 9% of their mean size", "signs": "agree"}, "in_rev-vdW-DF2": {"move_off_the_site_Å": 0.12, "height_over_the_clean_face's_outermost_atoms_Å": -4.31, "nearest_neighbours_Å": {"Al": [2.68, 2.68, 2.68, 2.68, 2.68, 2.68, 2.72, 2.72], "Ir": [2.83, 2.84, 2.91, 2.91, 3.02, 3.02]}, "bader_charge_e": 1.39, "largest_move_of_a_film_atom_Å": 0.13, "it_and_its_neighbours_Å": "Al 0.00 0.00 -4.31; Al 1.27 -0.90 -2.13; Al -1.27 0.90 -2.13; Al -0.01 -2.68 -4.39; Al -2.52 -0.91 -4.39; Al 2.52 0.91 -4.39; Al 0.01 2.68 -4.39; Al -1.24 0.87 -6.57; Al 1.24 -0.88 -6.58; Ir -1.19 -1.69 -2.38; Ir 1.20 1.69 -2.38; Ir 2.37 -1.68 -4.42; Ir -2.37 1.68 -4.42; Ir 1.21 1.71 -6.49; Ir -1.21 -1.71 -6.49"}}], "run_times": ["a search with the learned potential PET-MAD, 4 runs (48 atoms): 32 to 47 s each on 16 vCPUs (AMD EPYC).", "rev-vdW-DF2 single point on a slab in our DFT code, 4 runs (48 atoms): 31 to 111 s each on 16 vCPUs (Intel Xeon).", "r²SCAN+rVV10 single point on a slab in our DFT code, 4 runs (48 atoms): 87 to 194 s each on 16 vCPUs (Intel Xeon)."]}